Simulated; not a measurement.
{"material": "β-Al₀.₅Ga₁.₅O₃/β-AlGaO₃ on β-AlGaO₃(001)", "family": "junctions of β-Ga₂O₃'s alloys", "design": {"substrate": "beta-AlGaO3", "face": "001", "first": "beta-Al0.5Ga1.5O3", "second": "beta-AlGaO3"}, "junction": "β-Al₀.₅Ga₁.₅O₃/β-AlGaO₃ on β-AlGaO₃(001)", "structure": "β-gallia", "substrate": "β-AlGaO₃", "face": "(001)", "method": {"program": "dft", "version": "0.2.0 for most permittivities and relaxations of superlattices", "settings": "PAW at 520 eV. Each layer is relaxed in r²SCAN as a strained bulk crystal. Its band edges are those of a dielectric-dependent hybrid, which is PBE0 with its share of exact exchange set once to the inverse of the layer's electronic permittivity in r²SCAN. r²SCAN adds the shifts from a finer k-mesh and from spin–orbit coupling. The potentials at the atoms of an r²SCAN superlattice line up the two layers, whose middles are held while the interfaces relax, and the barriers are the mean of its two interfaces'."}, "check_against_measurements": {"summary": "The barrier for electrons was compared with 10 measured junctions of β-(Al,Ga)₂O₃ on β-Ga₂O₃ (Bhuiyan et al., 2020, 2021 and 2023; Wakabayashi et al., 2018), each a valence offset from photoemission plus measured gaps, with up to 52% Al, which was rounded to eighths. Its mean error was 0.07 eV in a value and 0.12 eV in a change between two junctions, but nine of the ten come from one laboratory and are uncertain by 0.15 to 0.2 eV, and four are on (100), which isn't offered here since its calculated value depends by up to 0.2 eV on where the alloy's cell is cut. The barrier for holes, on which the type of alignment rests, failed its check, and the face's effect, alloys with In or more Al, other substrates and the gaps are unchecked.", "properties": {"barrier for electrons": {"bar": "met", "least_change_taken_as_resolved": "0.2 eV"}}, "failed": {"barrier for holes": "an error in a change of 0.133 eV, against a bar of 0.06 and 0.125 for predicting no change"}}, "warnings": "An alloy is one small ordered cell, the interfaces are undoped, and the atoms don't vibrate. Whether a layer could be grown, or would relax its strain, separate or take another structure, is untested.", "definitions": "The barrier for electrons is the second layer's conduction edge less the first's, and that for holes is the first's valence edge less the second's. Of the four methods, the last is the result, and the only one that the check against measurements speaks of. The substrate only sets the lattice in the plane. Strain is positive under tension, against a lattice that in an alloy is interpolated linearly between calculated ones.", "barriers_from_the_first_layer_into_the_second_eV": {"r²SCAN": {"electrons": 0.48, "holes": -0.001}, "HSE06": {"electrons": 0.462, "holes": 0.034}, "dielectric-dependent hybrid": {"electrons": 0.532, "holes": 0.157}, "that hybrid with spin–orbit coupling": {"electrons": 0.532, "holes": 0.157}}, "calculated_alignment": "straddling (type I)", "layers": [{"material": "β-Al₀.₅Ga₁.₅O₃", "is_an_ordered_model_of_an_alloy": true, "strains_along_the_cell_vectors_in_the_plane_percent": [-0.91, -1.1], "principal_strains_in_the_plane_percent": [-1.1, -0.91], "strain_along_the_growth_percent": 0.57, "mean_bonds_A": {"Al–O": 1.931, "Ga–O": 1.98, "Ga–O in tetrahedra": 1.838}, "electronic_permittivity_r2scan": 3.55, "share_of_exact_exchange": 0.282, "orbitals_of_the_edges_r2scan": {"valence": {"O 2p": 0.984, "Ga 4p": 0.005, "Ga 3d": 0.006}, "conduction": {"O 2s": 0.309, "O 2p": 0.047, "Al 3s": 0.072, "Ga 4s": 0.555, "Ga 4p": 0.016}}, "gap_eV": {"r²SCAN": 3.467, "HSE06": 4.6, "dielectric-dependent hybrid": 5.659, "that hybrid with spin–orbit coupling": 5.659}, "structure_before_relaxing_A": {"symbols": ["O", "O", "O", "O", "O", "O", "O", "O", "O", "O", "O", "O", "Al", "Ga", "Al", "Ga", "Ga", "Ga", "Ga", "Ga"], "cell": [[12.031, 0.0, 0.0], [0.0, 2.974, 0.0], [-1.389428, 0.0, 5.62705]], "positions": [[1.832278, 0.0, 0.618976], [7.847778, 1.487, 0.618976], [5.610293, 0.0, 1.446152], [11.625793, 1.487, 1.446152], [9.342457, 0.0, 2.459021], [3.326957, 1.487, 2.459021], [1.299115, 0.0, 3.168029], [7.314615, 1.487, 3.168029], [5.031279, 0.0, 4.180898], [-0.984221, 1.487, 4.180898], [8.809294, 0.0, 5.008075], [2.793794, 1.487, 5.008075], [7.50418, 0.0, 1.766894], [1.48868, 1.487, 1.766894], [3.137393, 0.0, 3.860156], [9.152893, 1.487, 3.860156], [10.663377, 0.0, 1.153545], [4.647877, 1.487, 1.153545], [-0.021805, 0.0, 4.473505], [5.993695, 1.487, 4.473505]]}, "structure_after_relaxing_A": {"symbols": ["O", "O", "O", "O", "O", "O", "O", "O", "O", "O", "O", "O", "Al", "Ga", "Al", "Ga", "Ga", "Ga", "Ga", "Ga"], "cell": [[12.031, 0.0, 0.0], [0.0, 2.974, 0.0], [-1.392103, 0.0, 5.624868]], "positions": [[1.887959, 0.0, 0.627967], [7.81489, 1.487, 0.657035], [5.651659, -0.0, 1.436089], [11.634934, 1.487, 1.441801], [9.28224, 0.0, 2.427054], [3.363568, 1.487, 2.508157], [1.356657, -0.0, 3.197814], [7.27533, 1.487, 3.116711], [4.987238, 0.0, 4.18878], [-0.996037, 1.487, 4.183067], [8.750939, -0.0, 4.996901], [2.824007, 1.487, 4.967833], [7.462554, 0.0, 1.771528], [1.499101, 1.487, 1.797265], [3.176344, -0.0, 3.85334], [9.139796, 1.487, 3.827603], [10.616364, -0.0, 1.136373], [4.632333, 1.487, 1.130732], [0.022533, 0.0, 4.488496], [6.006564, 1.487, 4.494136]]}}, {"material": "β-AlGaO₃", "is_an_ordered_model_of_an_alloy": true, "strains_along_the_cell_vectors_in_the_plane_percent": [0.0, 0.0], "principal_strains_in_the_plane_percent": [0.0, 0.0], "strain_along_the_growth_percent": -0.18, "mean_bonds_A": {"Al–O": 1.931, "Ga–O in tetrahedra": 1.842}, "electronic_permittivity_r2scan": 3.34, "share_of_exact_exchange": 0.299, "orbitals_of_the_edges_r2scan": {"valence": {"O 2p": 0.982, "Ga 4p": 0.007}, "conduction": {"O 2s": 0.309, "O 2p": 0.058, "Al 3s": 0.198, "Ga 4s": 0.426, "Ga 4p": 0.008}}, "gap_eV": {"r²SCAN": 3.946, "HSE06": 5.096, "dielectric-dependent hybrid": 6.348, "that hybrid with spin–orbit coupling": 6.349}, "structure_before_relaxing_A": {"symbols": ["O", "O", "O", "O", "O", "O", "O", "O", "O", "O", "O", "O", "Al", "Al", "Al", "Al", "Ga", "Ga", "Ga", "Ga"], "cell": [[12.031, 0.0, 0.0], [0.0, 2.974, 0.0], [-1.37547, 0.0, 5.545978]], "positions": [[1.833813, 0.0, 0.610058], [7.849313, 1.487, 0.610058], [5.61388, 0.0, 1.425316], [11.62938, 1.487, 1.425316], [9.348556, 0.0, 2.423593], [3.333056, 1.487, 2.423593], [1.306973, 0.0, 3.122386], [7.322473, 1.487, 3.122386], [5.04165, 0.0, 4.120662], [-0.97385, 1.487, 4.120662], [8.821716, 0.0, 4.935921], [2.806216, 1.487, 4.935921], [7.508562, 0.0, 1.741437], [1.493062, 1.487, 1.741437], [3.146967, 0.0, 3.804541], [9.162467, 1.487, 3.804541], [10.666239, 0.0, 1.136926], [4.650739, 1.487, 1.136926], [-0.010709, 0.0, 4.409053], [6.004791, 1.487, 4.409053]]}, "structure_after_relaxing_A": {"symbols": ["O", "O", "O", "O", "O", "O", "O", "O", "O", "O", "O", "O", "Al", "Al", "Al", "Al", "Ga", "Ga", "Ga", "Ga"], "cell": [[12.031, 0.0, 0.0], [0.0, 2.974, 0.0], [-1.41516, 0.0, 5.535791]], "positions": [[1.809234, -0.0, 0.648002], [7.824734, 1.487, 0.648002], [5.663588, -0.0, 1.438131], [11.679088, 1.487, 1.438131], [9.301031, -0.0, 2.425845], [3.285531, 1.487, 2.425845], [1.314809, -0.0, 3.109946], [7.330309, 1.487, 3.109946], [4.952252, -0.0, 4.09766], [-1.063248, 1.487, 4.09766], [8.806607, -0.0, 4.887789], [2.791107, 1.487, 4.887789], [7.492344, -0.0, 1.759351], [1.476844, 1.487, 1.759351], [3.123496, -0.0, 3.77644], [9.138996, 1.487, 3.77644], [10.650722, -0.0, 1.130637], [4.635222, 1.487, 1.130637], [-0.034882, -0.0, 4.405154], [5.980618, 1.487, 4.405154]]}}], "superlattice": {"thicknesses_A": {"β-Al₀.₅Ga₁.₅O₃": 14.1, "β-AlGaO₃": 13.8}, "atoms_held": [1, 4, 7, 10, 13, 16, 19, 21, 23, 25, 26, 28, 31, 34, 37, 39, 41, 44, 46, 48, 51, 53, 54, 56, 58, 60, 63, 66, 69, 72, 75, 78, 80, 82, 85, 88, 91, 93, 95, 98], "structure_before_relaxing_A": {"symbols": ["O", "O", "O", "O", "O", "O", "O", "O", "O", "O", "O", "O", "O", "O", "O", "O", "O", "O", "O", "O", "O", "O", "O", "O", "O", "O", "O", "O", "O", "O", "Al", "Al", "Al", "Ga", "Ga", "Ga", "Al", "Al", "Ga", "Ga", "Ga", "Ga", "Ga", "Ga", "Ga", "Ga", "Ga", "Ga", "Ga", "Ga", "O", "O", "O", "O", "O", "O", "O", "O", "O", "O", "O", "O", "O", "O", "O", "O", "O", "O", "O", "O", "O", "O", "O", "O", "O", "O", "O", "O", "O", "O", "Al", "Al", "Al", "Al", "Al", "Al", "Al", "Al", "Al", "Al", "Ga", "Ga", "Ga", "Ga", "Ga", "Ga", "Ga", "Ga", "Ga", "Ga"], "cell": [[12.031, 0.0, 0.0], [0.0, 2.974, 0.0], [5.012842, 0.0, 27.901648]], "positions": [[1.887959, 0.0, 0.627967], [12.526856, 0.0, 6.252835], [11.134753, 0.0, 11.877703], [7.81489, 1.487, 0.657035], [6.422787, 1.487, 6.281903], [5.030684, 1.487, 11.906771], [5.651659, 0.0, 1.436089], [4.259556, 0.0, 7.060957], [2.867453, 0.0, 12.685825], [11.634934, 1.487, 1.441801], [10.242831, 1.487, 7.066669], [8.850728, 1.487, 12.691537], [9.28224, 0.0, 2.427054], [7.890137, 0.0, 8.051922], [6.498034, 0.0, 13.67679], [3.363568, 1.487, 2.508157], [1.971465, 1.487, 8.133025], [12.610362, 1.487, 13.757893], [1.356657, 0.0, 3.197814], [11.995554, 0.0, 8.822682], [7.27533, 1.487, 3.116711], [5.883227, 1.487, 8.741579], [4.987238, 0.0, 4.18878], [3.595135, 0.0, 9.813648], [11.034963, 1.487, 4.183067], [9.64286, 1.487, 9.807935], [8.750939, 0.0, 4.996901], [7.358836, 0.0, 10.621769], [2.824007, 1.487, 4.967833], [13.462904, 1.487, 10.592701], [7.462554, 0.0, 1.771528], [6.070451, 0.0, 7.396396], [4.678348, 0.0, 13.021264], [1.499101, 1.487, 1.797265], [12.137998, 1.487, 7.422133], [10.745895, 1.487, 13.047001], [3.176344, 0.0, 3.85334], [1.784241, 0.0, 9.478208], [9.139796, 1.487, 3.827603], [7.747693, 1.487, 9.452471], [10.616364, 0.0, 1.136373], [9.224261, 0.0, 6.761241], [7.832158, 0.0, 12.386109], [4.632333, 1.487, 1.130732], [3.24023, 1.487, 6.7556], [13.879127, 1.487, 12.380468], [12.053533, 0.0, 4.488496], [10.66143, 0.0, 10.113364], [6.006564, 1.487, 4.494136], [4.614461, 1.487, 10.119004], [9.652396, 0.0, 17.478067], [8.237236, 0.0, 23.013858], [3.636896, 1.487, 17.478067], [14.252736, 1.487, 23.013858], [13.50675, 0.0, 18.268197], [12.09159, 0.0, 23.803987], [7.49125, 1.487, 18.268197], [6.07609, 1.487, 23.803987], [5.113193, 0.0, 19.25591], [15.729033, 0.0, 24.791702], [11.128693, 1.487, 19.25591], [9.713533, 1.487, 24.791702], [10.573131, 0.0, 14.40422], [9.157971, 0.0, 19.940011], [7.742811, 0.0, 25.475802], [4.557631, 1.487, 14.40422], [15.173471, 1.487, 19.940011], [13.758311, 1.487, 25.475802], [14.210574, 0.0, 15.391934], [12.795414, 0.0, 20.927725], [11.380254, 0.0, 26.463516], [8.195074, 1.487, 15.391934], [6.779914, 1.487, 20.927725], [5.364754, 1.487, 26.463516], [6.033929, 0.0, 16.182064], [4.618769, 0.0, 21.717854], [15.234609, 0.0, 27.253645], [12.049429, 1.487, 16.182064], [10.634269, 1.487, 21.717854], [9.219109, 1.487, 27.253645], [15.335506, 0.0, 18.589416], [13.920346, 0.0, 24.125208], [9.320006, 1.487, 18.589416], [7.904846, 1.487, 24.125208], [12.381818, 0.0, 15.070715], [10.966658, 0.0, 20.606505], [9.551498, 0.0, 26.142296], [6.366318, 1.487, 15.070715], [4.951158, 1.487, 20.606505], [15.566998, 1.487, 26.142296], [6.462884, 0.0, 17.960702], [5.047724, 0.0, 23.496494], [12.478384, 1.487, 17.960702], [11.063224, 1.487, 23.496494], [9.22344, 0.0, 15.699428], [7.80828, 0.0, 21.23522], [6.39312, 0.0, 26.77101], [3.20794, 1.487, 15.699428], [13.82378, 1.487, 21.23522], [12.40862, 1.487, 26.77101]]}, "structure_after_relaxing_A": {"symbols": ["O", "O", "O", "O", "O", "O", "O", "O", "O", "O", "O", "O", "O", "O", "O", "O", "O", "O", "O", "O", "O", "O", "O", "O", "O", "O", "O", "O", "O", "O", "Al", "Al", "Al", "Ga", "Ga", "Ga", "Al", "Al", "Ga", "Ga", "Ga", "Ga", "Ga", "Ga", "Ga", "Ga", "Ga", "Ga", "Ga", "Ga", "O", "O", "O", "O", "O", "O", "O", "O", "O", "O", "O", "O", "O", "O", "O", "O", "O", "O", "O", "O", "O", "O", "O", "O", "O", "O", "O", "O", "O", "O", "Al", "Al", "Al", "Al", "Al", "Al", "Al", "Al", "Al", "Al", "Ga", "Ga", "Ga", "Ga", "Ga", "Ga", "Ga", "Ga", "Ga", "Ga"], "cell": [[12.031, 0.0, 0.0], [0.0, 2.974, 0.0], [5.012842, 0.0, 27.901648]], "positions": [[1.868913, 0.0, 0.618437], [12.526856, 0.0, 6.252835], [11.127498, 0.0, 11.87235], [7.822969, 1.487, 0.663648], [6.422787, 1.487, 6.281903], [5.045159, 1.487, 11.909185], [5.657733, -0.0, 1.439618], [4.259556, 0.0, 7.060957], [2.884446, 0.0, 12.692495], [11.625558, 1.487, 1.461606], [10.242831, 1.487, 7.066669], [8.837127, 1.487, 12.667825], [9.284998, 0.0, 2.425353], [7.890137, 0.0, 8.051922], [6.502295, -0.0, 13.710642], [3.358191, 1.487, 2.506547], [1.971465, 1.487, 8.133025], [12.59815, 1.487, 13.736681], [1.356297, -0.0, 3.198012], [11.995554, 0.0, 8.822682], [7.277324, 1.487, 3.119494], [5.883227, 1.487, 8.741579], [4.986399, 0.0, 4.186029], [3.595135, 0.0, 9.813648], [11.033806, 1.487, 4.194138], [9.64286, 1.487, 9.807935], [8.750939, 0.0, 4.996901], [7.348698, -0.0, 10.619681], [2.824007, 1.487, 4.967833], [13.468793, 1.487, 10.594846], [7.467649, -0.0, 1.780671], [6.070451, 0.0, 7.396396], [4.701962, 0.0, 13.026712], [1.490808, 1.487, 1.791043], [12.137998, 1.487, 7.422133], [10.725582, 1.487, 13.034078], [3.172405, -0.0, 3.852941], [1.784241, 0.0, 9.478208], [9.144416, 1.487, 3.827376], [7.747693, 1.487, 9.452471], [10.615469, 0.0, 1.122216], [9.224261, 0.0, 6.761241], [7.810759, -0.0, 12.38965], [4.63575, 1.487, 1.143986], [3.24023, 1.487, 6.7556], [13.889124, 1.487, 12.380439], [12.053533, 0.0, 4.488496], [10.658578, 0.0, 10.109987], [6.006564, 1.487, 4.494136], [4.6172, 1.487, 10.120177], [9.644554, -0.0, 17.477042], [8.237236, 0.0, 23.013858], [3.642908, 1.487, 17.480364], [14.252736, 1.487, 23.013858], [13.50675, 0.0, 18.268197], [12.090664, 0.0, 23.802095], [7.49125, 1.487, 18.268197], [6.075912, 1.487, 23.811343], [5.113193, 0.0, 19.25591], [15.729078, 0.0, 24.791582], [11.128693, 1.487, 19.25591], [9.716053, 1.487, 24.794862], [10.575043, -0.0, 14.436962], [9.157971, 0.0, 19.940011], [7.745803, 0.0, 25.473745], [4.545664, 1.487, 14.384342], [15.173471, 1.487, 19.940011], [13.754251, 1.487, 25.475324], [14.22789, 0.0, 15.397147], [12.795414, 0.0, 20.927725], [11.38632, -0.0, 26.467071], [8.182765, 1.487, 15.371609], [6.779914, 1.487, 20.927725], [5.357576, 1.487, 26.47623], [6.026683, 0.0, 16.176314], [4.618769, 0.0, 21.717854], [15.22261, 0.0, 27.24482], [12.064335, 1.487, 16.183099], [10.634269, 1.487, 21.717854], [9.226771, 1.487, 27.26068], [15.335506, 0.0, 18.589416], [13.916581, -0.0, 24.125234], [9.320006, 1.487, 18.589416], [7.909511, 1.487, 24.125434], [12.406421, 0.0, 15.074314], [10.966658, 0.0, 20.606505], [9.556683, -0.0, 26.151471], [6.348152, 1.487, 15.058283], [4.951158, 1.487, 20.606505], [15.559901, 1.487, 26.136868], [6.459737, 0.0, 17.957395], [5.047724, 0.0, 23.496494], [12.480636, 1.487, 17.961371], [11.063224, 1.487, 23.496494], [9.203487, -0.0, 15.703752], [7.80828, 0.0, 21.23522], [6.39194, 0.0, 26.755741], [3.217294, 1.487, 15.699858], [13.82378, 1.487, 21.23522], [12.411382, 1.487, 26.784135]]}}, "run_times": ["r²SCAN relaxation of a strained layer in the DFT code, 2 runs (20 atoms): 27 to 29 s each on 16 vCPUs (Intel Xeon).", "r²SCAN bands and permittivity of a strained layer in the DFT code, 2 runs (20 atoms): 81 to 99 s each on 16 vCPUs (AMD EPYC).", "r²SCAN, HSE06, dielectric-dependent hybrid and spin–orbit levels of a strained layer in the DFT code, 2 runs (20 atoms): 67 to 83 s each on 16 vCPUs (AMD EPYC, Intel Xeon).", "r²SCAN relaxation of the superlattice (100 atoms): 101 s on 16 vCPUs (Intel Xeon)."]}